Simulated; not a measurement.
{"material": "Pm-3m ScPd₃(111) on P6₃/mmc Cr₂AlC(0001)", "family": "joints between two conductors", "design": {"substrate": "Cr2AlC", "film": "ScPd3", "fit": 1}, "method": "One abrupt interface between two stoichiometric slabs in vacuum, at 0 K, with the film strained to the substrate. Indices are on the axes of each space group's standard setting. Each crystal was relaxed beforehand in r²SCAN+rVV10 in VASP. The learned potential PET-MAD ranked its faces and endings, and with D3 chose the arrangement, and but for magnetic metals and some other magnets set the film's thinning and inner displacements and each slab's far face, which DFT holds as they are. r²SCAN+rVV10 in our DFT code (PAW, 480 eV, dipole correction) relaxed up to 6 Å on each side of the interface, and the same atoms of each slab alone, for up to three pairs of endings. The values are those of the pair with the highest work of separation less the cost of its two cuts, which is the potential's less what the bare slabs gain in DFT.", "check_against_measurements": {"summary": "The works were compared with published values for 30 pairs. The 6 pairs of solid elements, whose values rest on estimated surface energies, were 0.27 J/m² off (root mean square), but the 24 of a metal on a carbide, nitride or boride, mostly measured as liquid drops and then raised by 28% (the median by which the solid metals' calculated surface energies exceed their liquids' measured surface tensions), were 1.3 J/m² too high on average, and their differences hardly beat predicting none (1.15 against 1.26 J/m²). The work functions of 41 faces, nearly all of elements, were 0.31 eV off, and 0.11 eV too low on average. Works between other compounds, and the distance, are unchecked. About a fifth of the library was added after this comparison: most of its magnets, ordered alloys and semimetals, every crystal of over 24 atoms, and those with Pr, Nd or a noble gas.", "properties": {"work of separation": {"bar": "missed, with an error in a change of 1.18 J/m², against a bar of 0.45 and 1.44 for predicting no change", "least_change_taken_as_resolved": "1.45 J/m²"}, "contact potential": {"bar": "missed, with an error in a change of 0.41 eV, against a bar of 0.30 and 0.82 for predicting no change", "least_change_taken_as_resolved": "0.45 eV"}}}, "warnings": ["Cr₂AlC is taken to have no magnetic order, and so has no spin here, whether or not r²SCAN would give it a moment.", "Nothing tests how far the two crystals would react in time, or whether this interface could be grown. Other faces, endings or oxygen contents can give very different values."], "substrate": {"formula": "Cr2AlC", "space_group": "P6_3/mmc", "lattice_lengths_A": [2.824, 2.824, 12.603], "face": "(0001)", "cells_in_the_ending": 1, "outer_planes_before_relaxing": "Al, Cr at 2.1 Å", "on_the_relaxed_bare_face": "each element's outermost atom lies at a depth of 0.0 Å for Al, 2.1 Å for Cr and 3.1 Å for C", "bare_work_function_eV": 4.49}, "film": {"formula": "ScPd3", "space_group": "Pm-3m", "lattice_lengths_A": [3.966, 3.966, 3.966], "face": "(111)", "cells_in_the_ending": 1, "outer_planes_before_relaxing": "ScPd₃, ScPd₃ at 2.3 Å", "on_the_relaxed_bare_face": "each element's outermost atom lies at a depth of 0.0 Å for Pd and 0.1 Å for Sc", "note": "The lattice lengths are the unstrained crystal's, and the bare levels the strained film's.", "bare_work_function_eV": 4.5}, "fit": "1 cell of ScPd₃(111) on 4 of Cr₂AlC(0001), with [1-10] along [11-20], in 27.6 Å² and 56 atoms; the film is strained by +0.7% and +0.7% in the plane and −0.3% along its normal", "values": {"work_of_separation_J_per_m2": 4.59, "shortest_distance_across_A": 2.58, "contact_potential_eV": 0.01}, "standard_errors": {}, "definitions": {"work_of_separation_J_per_m2": "The energy to part the interface into two relaxed slabs, with the film still strained.", "shortest_distance_across_A": "The shortest distance between an atom of the substrate and one of the film.", "contact_potential_eV": "The film's work function less the substrate's, on the bare faces that join."}, "search": ["the learned potential PET-MAD, with D3's dispersion, relaxed 32 placings of 2 pairs of endings, and has a work of separation of 4.61 J/m² for this one", "Cr₂AlC ends, before relaxing and in one cell of its face, in Al, Cr at 2.1 Å", "ScPd₃ ends, before relaxing and in one cell of its face, in ScPd₃, ScPd₃ at 2.3 Å"], "other_endings": ["in the same DFT with Cr₂AlC ending in Cr, C at 1.1 Å, Cr at 2.1 Å, which ranks 0.20 J/m² behind: contact potential −0.22 eV and work of separation 4.43 J/m², with a bare work function of 4.72 eV for Cr₂AlC and Pd–Cr nearest across (its joined cell's furthest atom, of Sc, moved 0.15 Å)"], "bonding": "shortest distance across 2.58 Å (Pd–Al, the film's atom first); contacts within 1.17 times their covalent radii and 0.7 Å of both atoms' shortest: Pd–Al 32.6 per nm² at 2.58–2.61 Å, Sc–Al 10.9 per nm² at 2.98 Å", "structure": {"cell_A": [[5.648, 0.0, 0.0], [-2.824, 4.892, 0.0], [0.0, 0.0, 38.4]], "symbols": "Cr C Cr Al Cr C Cr Al Cr C Cr Al Cr C Cr Al Cr C Cr Al Cr C Cr Al Cr C Cr Al Cr C Cr Al Sc Pd Pd Pd Sc Pd Pd Pd Sc Pd Pd Pd Sc Pd Pd Pd Sc Pd Pd Pd Sc Pd Pd Pd", "substrate_atoms": 32, "positions_from_the_learned_potential_A": [[0.0, 1.63, 7.19], [0.0, 0.0, 8.2], [1.42, 0.82, 9.29], [0.0, 1.63, 11.39], [1.41, 0.81, 13.5], [-2.82, 4.89, 14.57], [0.0, 1.63, 15.66], [1.43, 0.8, 17.72], [-1.41, 4.08, 7.19], [-1.41, 2.45, 8.2], [0.0, 3.26, 9.29], [-1.41, 4.08, 11.39], [0.0, 3.25, 13.5], [-1.41, 2.44, 14.57], [-1.4, 4.07, 15.64], [0.0, 3.28, 17.72], [2.83, 1.63, 7.19], [2.83, 0.0, 8.2], [4.24, 0.82, 9.29], [2.82, 1.63, 11.39], [4.24, 0.81, 13.5], [0.0, 4.89, 14.56], [2.83, 1.62, 15.64], [4.21, 0.8, 17.72], [1.41, 4.08, 7.19], [1.41, 2.45, 8.2], [2.83, 3.26, 9.29], [1.41, 4.08, 11.39], [2.83, 3.26, 13.5], [1.41, 2.44, 14.57], [1.41, 4.07, 15.64], [2.82, 3.26, 17.73], [2.82, 3.26, 31.13], [4.21, 0.8, 31.21], [1.43, 0.8, 31.21], [-0.01, 3.28, 31.21], [-0.01, 4.88, 28.99], [1.4, 2.44, 28.96], [4.23, 2.44, 28.96], [2.82, 4.89, 28.96], [-0.0, 1.62, 26.7], [-1.41, 4.07, 26.7], [1.41, 4.07, 26.7], [2.82, 1.62, 26.7], [2.82, 3.25, 24.41], [4.23, 0.81, 24.41], [1.41, 0.81, 24.41], [-0.0, 3.25, 24.41], [-0.0, 4.88, 22.16], [1.43, 2.45, 22.14], [4.21, 2.45, 22.15], [2.82, 4.86, 22.14], [-0.0, 1.62, 20.16], [-1.42, 4.06, 19.73], [1.42, 4.07, 19.73], [2.82, 1.64, 19.73]], "relaxed_positions_A": [[0.0, 1.63, 7.19], [0.0, 0.0, 8.2], [1.42, 0.82, 9.29], [0.0, 1.63, 11.39], [1.41, 0.82, 13.47], [-2.82, 4.89, 14.54], [0.0, 1.63, 15.62], [1.44, 0.8, 17.65], [-1.41, 4.08, 7.19], [-1.41, 2.45, 8.2], [0.0, 3.26, 9.29], [-1.41, 4.08, 11.39], [0.0, 3.26, 13.47], [-1.41, 2.44, 14.54], [-1.41, 4.08, 15.59], [0.0, 3.29, 17.65], [2.83, 1.63, 7.19], [2.83, 0.0, 8.2], [4.24, 0.82, 9.29], [2.82, 1.63, 11.39], [4.24, 0.82, 13.47], [0.0, 4.89, 14.53], [2.83, 1.63, 15.59], [4.21, 0.8, 17.65], [1.41, 4.08, 7.19], [1.41, 2.45, 8.2], [2.83, 3.26, 9.29], [1.41, 4.08, 11.39], [2.83, 3.26, 13.47], [1.42, 2.44, 14.54], [1.41, 4.07, 15.59], [2.83, 3.26, 17.67], [2.82, 3.26, 31.1], [4.21, 0.8, 31.18], [1.43, 0.8, 31.18], [-0.0, 3.28, 31.18], [-0.0, 4.89, 28.97], [1.41, 2.44, 28.93], [4.24, 2.44, 28.93], [2.82, 4.89, 28.93], [0.0, 1.63, 26.67], [-1.41, 4.07, 26.67], [1.41, 4.07, 26.67], [2.83, 1.63, 26.67], [2.83, 3.26, 24.38], [4.24, 0.81, 24.38], [1.41, 0.81, 24.38], [0.0, 3.26, 24.38], [0.0, 4.89, 22.13], [1.44, 2.46, 22.1], [4.22, 2.45, 22.1], [2.83, 4.86, 22.1], [0.0, 1.63, 20.12], [-1.42, 4.07, 19.69], [1.43, 4.07, 19.69], [2.83, 1.64, 19.69]], "largest_force_eV_per_A": 0.011}, "run_times": ["structure search with the learned potential PET-MAD and D3 (56 atoms): 103 s on 16 vCPUs (Intel Xeon).", "r²SCAN+rVV10 relaxation of a slab in our DFT code, 5 runs (24 to 56 atoms): 48 to 149 s each on 16 vCPUs (Intel Xeon).", "r²SCAN+rVV10 single point of a slab in our DFT code, 5 runs (24 to 56 atoms): 34 to 328 s each on 16 vCPUs (AMD EPYC, Intel Xeon)."]}